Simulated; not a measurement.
{"series": "elimination from an adsorbed fragment, as the crystal changes (reaction: PH₂* + H* → PH* + H₂(g); face: (001)-2×1; cover of the other sites: H; site: the two atoms of one dimer)", "what_changes": "the crystal", "about": "These values are gathered from the members' own records, and the series may have further members that aren't given here. A pair of members is compared in the methods that have both. The methods disagree on it if two put it in opposite orders, each by more than any stated margin, and it's otherwise too close to tell if one is within that margin. Signs are counted likewise. A percentage is null where the mean size is within the margin. Agreement between methods doesn't show that they're right.", "quantities": [{"quantity": "the barrier from the lowest earlier minimum on the surface to the saddle, in eV", "methods_and_checks": [{"for": ["Ge, at the two atoms of one dimer (Ge–PH₂ and Ge–H)"], "about": "Plane-wave PAW DFT on slabs in the DFT code, with no zero-point terms. A learned potential proposed the structures, r²SCAN+rVV10 converged them, and any other method is a single point on those. This sort of step hasn't been checked against measurements. Where 17 of our saddles' energies from the gas were set against experiments, mostly for small molecules on silicon and metals, r²SCAN+rVV10 was off by 0.38 eV on average (70% of their mean size), and too low in 16. On the same structures the error was 0.30 eV (55%) in rev-vdW-DF2, 0.28 eV (51%) in RPBE. RPBE has no dispersion term, so can put a state that dispersion binds, as it does a large adsorbed molecule, far too high. The methods' agreement is therefore also counted without it."}, {"for": ["Si, at the two atoms of one dimer (Si–PH₂ and Si–H)"], "about": "Plane-wave PAW DFT on slabs in the DFT code, with no zero-point terms. A learned potential proposed the structures, r²SCAN+rVV10 converged them, and any other method is a single point on those. This sort of step hasn't been checked against measurements. Where 17 of our saddles' energies from the gas were set against experiments, mostly for small molecules on silicon and metals, r²SCAN+rVV10 was off by 0.38 eV on average (70% of their mean size), and too low in 16. On the same structures the error was 0.30 eV (55%) in rev-vdW-DF2, 0.28 eV (51%) in RPBE. RPBE has no dispersion term, so can put a state that dispersion binds, as it does a large adsorbed molecule, far too high. The methods' agreement is therefore also counted without it. A value “on a cluster” is a hybrid's on the slab, corrected to the named method on a cluster that is cut from it, and so isn't independent of that hybrid's."}], "members": [{"member": "Ge, at the two atoms of one dimer (Ge–PH₂ and Ge–H)", "note": "Its own record lists a doubt.", "r²SCAN+rVV10": 2.05, "HSE06-D3(BJ)": 2.13, "rev-vdW-DF2": 1.77, "RPBE": 1.81}, {"member": "Si, at the two atoms of one dimer (Si–PH₂ and Si–H)", "note": "Its own record lists a doubt.", "r²SCAN+rVV10": 2.45, "HSE06-D3(BJ)": 2.5, "rev-vdW-DF2": 2.29, "RPBE": 2.31}], "agreement": {"margin": 0.03, "all methods but RPBE": {"on_each_member's_sign": {"agree": 2, "disagree": 0}, "on_each_pair's_order": {"agree": 1, "disagree": 0}}, "all methods": {"on_each_member's_sign": {"agree": 2, "disagree": 0}, "on_each_pair's_order": {"agree": 1, "disagree": 0}}, "HSE06-D3(BJ) against r²SCAN+rVV10": {"on_each_member's_sign": {"agree": 2, "disagree": 0}, "on_each_pair's_order": {"agree": 1, "disagree": 0}, "mean_difference": 0.065, "mean_absolute_difference_as_percent_of_the_mean_size": 2.9, "mean_absolute_difference_in_changes_between_members_as_percent_of_their_mean_size": 7.5}, "rev-vdW-DF2 against r²SCAN+rVV10": {"on_each_member's_sign": {"agree": 2, "disagree": 0}, "on_each_pair's_order": {"agree": 1, "disagree": 0}, "mean_difference": -0.22, "mean_absolute_difference_as_percent_of_the_mean_size": 9.8, "mean_absolute_difference_in_changes_between_members_as_percent_of_their_mean_size": 30.0}, "RPBE against r²SCAN+rVV10": {"on_each_member's_sign": {"agree": 2, "disagree": 0}, "on_each_pair's_order": {"agree": 1, "disagree": 0}, "mean_difference": -0.19, "mean_absolute_difference_as_percent_of_the_mean_size": 8.4, "mean_absolute_difference_in_changes_between_members_as_percent_of_their_mean_size": 25.0}}}, {"quantity": "the largest rise on the whole way from the reactants to the products, any desorption included, in eV", "methods_and_checks": [{"for": ["Ge, at the two atoms of one dimer (Ge–PH₂ and Ge–H)"], "about": "Plane-wave PAW DFT on slabs in the DFT code, with no zero-point terms. A learned potential proposed the structures, r²SCAN+rVV10 converged them, and any other method is a single point on those. This sort of step hasn't been checked against measurements. Where 17 of our saddles' energies from the gas were set against experiments, mostly for small molecules on silicon and metals, r²SCAN+rVV10 was off by 0.38 eV on average (70% of their mean size), and too low in 16. On the same structures the error was 0.30 eV (55%) in rev-vdW-DF2, 0.28 eV (51%) in RPBE. RPBE has no dispersion term, so can put a state that dispersion binds, as it does a large adsorbed molecule, far too high. The methods' agreement is therefore also counted without it."}, {"for": ["Si, at the two atoms of one dimer (Si–PH₂ and Si–H)"], "about": "Plane-wave PAW DFT on slabs in the DFT code, with no zero-point terms. A learned potential proposed the structures, r²SCAN+rVV10 converged them, and any other method is a single point on those. This sort of step hasn't been checked against measurements. Where 17 of our saddles' energies from the gas were set against experiments, mostly for small molecules on silicon and metals, r²SCAN+rVV10 was off by 0.38 eV on average (70% of their mean size), and too low in 16. On the same structures the error was 0.30 eV (55%) in rev-vdW-DF2, 0.28 eV (51%) in RPBE. RPBE has no dispersion term, so can put a state that dispersion binds, as it does a large adsorbed molecule, far too high. The methods' agreement is therefore also counted without it. A value “on a cluster” is a hybrid's on the slab, corrected to the named method on a cluster that is cut from it, and so isn't independent of that hybrid's."}], "members": [{"member": "Ge, at the two atoms of one dimer (Ge–PH₂ and Ge–H)", "note": "Its own record lists a doubt.", "r²SCAN+rVV10": 2.05, "HSE06-D3(BJ)": 2.13, "rev-vdW-DF2": 1.88, "RPBE": 1.81}, {"member": "Si, at the two atoms of one dimer (Si–PH₂ and Si–H)", "note": "Its own record lists a doubt.", "r²SCAN+rVV10": 2.45, "HSE06-D3(BJ)": 2.5, "rev-vdW-DF2": 2.29, "RPBE": 2.31}], "agreement": {"margin": 0.03, "all methods but RPBE": {"on_each_member's_sign": {"agree": 2, "disagree": 0}, "on_each_pair's_order": {"agree": 1, "disagree": 0}}, "all methods": {"on_each_member's_sign": {"agree": 2, "disagree": 0}, "on_each_pair's_order": {"agree": 1, "disagree": 0}}, "HSE06-D3(BJ) against r²SCAN+rVV10": {"on_each_member's_sign": {"agree": 2, "disagree": 0}, "on_each_pair's_order": {"agree": 1, "disagree": 0}, "mean_difference": 0.065, "mean_absolute_difference_as_percent_of_the_mean_size": 2.9, "mean_absolute_difference_in_changes_between_members_as_percent_of_their_mean_size": 7.5}, "rev-vdW-DF2 against r²SCAN+rVV10": {"on_each_member's_sign": {"agree": 2, "disagree": 0}, "on_each_pair's_order": {"agree": 1, "disagree": 0}, "mean_difference": -0.165, "mean_absolute_difference_as_percent_of_the_mean_size": 7.3, "mean_absolute_difference_in_changes_between_members_as_percent_of_their_mean_size": 2.5}, "RPBE against r²SCAN+rVV10": {"on_each_member's_sign": {"agree": 2, "disagree": 0}, "on_each_pair's_order": {"agree": 1, "disagree": 0}, "mean_difference": -0.19, "mean_absolute_difference_as_percent_of_the_mean_size": 8.4, "mean_absolute_difference_in_changes_between_members_as_percent_of_their_mean_size": 25.0}}}, {"quantity": "the reaction energy, in eV", "methods_and_checks": [{"for": ["Ge, at the two atoms of one dimer (Ge–PH₂ and Ge–H)"], "about": "Plane-wave PAW DFT on slabs in the DFT code, with no zero-point terms. A learned potential proposed the structures, r²SCAN+rVV10 converged them, and any other method is a single point on those. This sort of step hasn't been checked against measurements. Where 17 of our saddles' energies from the gas were set against experiments, mostly for small molecules on silicon and metals, r²SCAN+rVV10 was off by 0.38 eV on average (70% of their mean size), and too low in 16. On the same structures the error was 0.30 eV (55%) in rev-vdW-DF2, 0.28 eV (51%) in RPBE. RPBE has no dispersion term, so can put a state that dispersion binds, as it does a large adsorbed molecule, far too high. The methods' agreement is therefore also counted without it."}, {"for": ["Si, at the two atoms of one dimer (Si–PH₂ and Si–H)"], "about": "Plane-wave PAW DFT on slabs in the DFT code, with no zero-point terms. A learned potential proposed the structures, r²SCAN+rVV10 converged them, and any other method is a single point on those. This sort of step hasn't been checked against measurements. Where 17 of our saddles' energies from the gas were set against experiments, mostly for small molecules on silicon and metals, r²SCAN+rVV10 was off by 0.38 eV on average (70% of their mean size), and too low in 16. On the same structures the error was 0.30 eV (55%) in rev-vdW-DF2, 0.28 eV (51%) in RPBE. RPBE has no dispersion term, so can put a state that dispersion binds, as it does a large adsorbed molecule, far too high. The methods' agreement is therefore also counted without it. A value “on a cluster” is a hybrid's on the slab, corrected to the named method on a cluster that is cut from it, and so isn't independent of that hybrid's."}], "members": [{"member": "Ge, at the two atoms of one dimer (Ge–PH₂ and Ge–H)", "note": "Its own record lists a doubt.", "r²SCAN+rVV10": 1.07, "HSE06-D3(BJ)": 1.16, "rev-vdW-DF2": 0.94, "RPBE": 0.91}, {"member": "Si, at the two atoms of one dimer (Si–PH₂ and Si–H)", "note": "Its own record lists a doubt.", "r²SCAN+rVV10": 1.14, "CCSD(T) on a cluster": 1.24, "HSE06-D3(BJ)": 1.22, "rev-vdW-DF2": 1.07, "RPBE": 0.99, "ωB97M-V on a cluster": 1.3}], "agreement": {"margin": 0.03, "all methods but RPBE and CCSD(T) on a cluster and ωB97M-V on a cluster": {"on_each_member's_sign": {"agree": 2, "disagree": 0}, "on_each_pair's_order": {"agree": 1, "disagree": 0}}, "all methods": {"on_each_member's_sign": {"agree": 2, "disagree": 0}, "on_each_pair's_order": {"agree": 1, "disagree": 0}}, "HSE06-D3(BJ) against r²SCAN+rVV10": {"on_each_member's_sign": {"agree": 2, "disagree": 0}, "on_each_pair's_order": {"agree": 1, "disagree": 0}, "mean_difference": 0.085, "mean_absolute_difference_as_percent_of_the_mean_size": 7.7, "mean_absolute_difference_in_changes_between_members_as_percent_of_their_mean_size": 14.3}, "rev-vdW-DF2 against r²SCAN+rVV10": {"on_each_member's_sign": {"agree": 2, "disagree": 0}, "on_each_pair's_order": {"agree": 1, "disagree": 0}, "mean_difference": -0.1, "mean_absolute_difference_as_percent_of_the_mean_size": 9.0, "mean_absolute_difference_in_changes_between_members_as_percent_of_their_mean_size": 85.7}, "RPBE against r²SCAN+rVV10": {"on_each_member's_sign": {"agree": 2, "disagree": 0}, "on_each_pair's_order": {"agree": 1, "disagree": 0}, "mean_difference": -0.155, "mean_absolute_difference_as_percent_of_the_mean_size": 14.0, "mean_absolute_difference_in_changes_between_members_as_percent_of_their_mean_size": 14.3}}}]}